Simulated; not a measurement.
{"formula": "CeTiO3Br", "space_group": "C2/m", "property": "relaxed structure and formation energy", "method": {"name": "r²SCAN+U (U = 1 eV on Ce and 1.4 eV on Ti)", "program": "dft", "known_error": "On oxides and halides of Ce and uranium in our tests, it missed measured formation enthalpies by 0.04 eV per atom on average."}, "notes": ["A learned potential took the relaxation's first steps, and DFT finished it. No distortion of lower symmetry was looked for, except any that an order of spins or orbitals brings, so the crystal may be unstable against one.", "The hull is built from a list of measured and predicted phases of these elements, in the same method. Most of those were relaxed by a learned potential and then loosely by DFT, which in a few left the potential's cell as it was.", "The energies of the metals with a U, and of O₂, F₂ and Cl₂, each have a shift that is fitted to measured formation enthalpies.", "A label such as O1 counts that element's sites, in the structure's order.", "Our list of phases has no other structure of this formula, so none was compared.", "The electrons with a U may settle in several states, and this is the lowest that a search found in this cell. The moment on Ce is the spin alone, without the orbital moment, which opposes the spin and is usually larger.", "In our tests on UO₂, CeO₂ and CeF₃, the gap in r²SCAN+U was about 1 to 3 eV too narrow (against the measured gaps in Chen and Kaltsoyannis, J. Phys. Chem. C 126, 11426, 2022; Lukens et al., Chemical Science, 2023; and Itoh et al., Journal of Luminescence, 2009).", "r²SCAN+U can choose the wrong magnetic order, or give one to a crystal that really has none."], "caution": "Some of these results are doubtful; see the notes after them.", "structure": {"cell": {"a": 9.847, "b": 4.016, "c": 10.891, "beta": 105.89}, "sites": [["Ce", "4i", 0.2222, 0, 0.2224], ["Ti", "4i", 0.3766, 0, 0.5579], ["O", "4i", 0.1695, 0, 0.4452], ["O", "4i", 0.344, 0, 0.7193], ["O", "4i", 0.4263, 0, 0.3884], ["Br", "4i", 0.1091, 0, 0.8997]], "relaxed_in": "r²SCAN+U (U = 1 eV on Ce and 1.4 eV on Ti)", "before_relaxation": {"source": "a calculated one, made by putting other elements into a structure from the Materials Project or the Crystallography Open Database and relaxing it with the learned potential PET-OMat", "space_group": "C2/m", "cell": {"a": 9.929, "b": 4.004, "c": 10.863, "beta": 105.54}, "sites": [["Ce", "4i", 0.2248, 0, 0.2248], ["Ti", "4i", 0.3765, 0, 0.5579], ["O", "4i", 0.1689, 0, 0.4427], ["O", "4i", 0.3446, 0, 0.7249], ["O", "4i", 0.4263, 0, 0.3864], ["Br", "4i", 0.1091, 0, 0.9]]}}, "values": {"formation_energy_eV_per_atom": -3.288, "energy_above_hull_meV_per_atom": 15, "band_gap_eV": 0.97, "gap_is_direct": false, "least_direct_gap_eV": 1.0, "density_g_per_cm3": 5.06, "volume_Å3_per_atom": 17.26, "magnetic_order": "ferromagnetic", "kind_of_order_is_decided_in_this_method": false, "net_moment_μB_per_formula_unit": 1.0, "dimensions_of_bonding": 3, "is_polar": false, "nearest_neighbours_Å": {"Ti–O": 1.87, "Ce–O": 2.26, "Ce–Br": 3.13}, "neighbours": {"Ce": "4 O (2 at 2.26, 1 at 2.31 and 1 at 2.62 Å) and 4 Br (2 at 3.13, 1 at 3.17 and 1 at 3.38 Å) [distorted CeO₄Br₄ triangular dodecahedron]", "Ti": "6 O at 1.87 to 2.07 Å [TiO₆ octahedron, uneven bonds, angles 78 to 102°]", "O1": "3 Ti (2 at 2.06 and 1 at 2.07 Å) and 1 Ce at 2.62 Å", "O2": "1 Ti at 1.87 Å and 2 Ce at 2.26 Å", "O3": "2 Ti at 1.87 and 2.04 Å (102° apart) and 1 Ce at 2.31 Å", "Br": "4 Ce (2 at 3.13, 1 at 3.17 and 1 at 3.38 Å)"}, "shortest_distances_of_other_pairs_Å": {"Ti–Ti": 3.03, "Ce–Ti": 3.46}, "lowest_mixture_of_other_formulas": [{"formula": "TiO2", "space_group": "I4_1/amd", "share_of_atoms": 0.5, "formation_energy_eV_per_atom": -3.301, "structure_is_from": "the Materials Project"}, {"formula": "CeOBr", "space_group": "P4/nmm", "share_of_atoms": 0.5, "formation_energy_eV_per_atom": -3.305, "structure_is_from": "the Materials Project"}], "energy_above_that_mixture_meV_per_atom": 15}, "notes_on_the_results": {"notes": ["The lowest orders that were compared lie within 1 meV per magnetic atom of each other, so in this method the crystal would order only below about 10 K, if at all, unless other pairs of spins couple more strongly.", "Through its 4 O and 4 Br, Ce shares edges with 5 Ce and 3 Ti, and corners with 4 Ce and 1 Ti. Through its 6 O, Ti shares edges with 3 Ce and 3 Ti, and corners with 1 Ce and 2 Ti (Ti–O–Ti 155°).", "The formation energy is relative to Ce's fitted energy, Ti's fitted energy, O₂'s fitted energy and solid Br₂.", "The TiO₂ in the mixture lies 8 meV per atom below its usual form, which is in space group P4_2/mnm (COD 9001681).", "The magnetic order is undecided, since the lowest states are too close to rank with confidence.", "Occupations of the f and d shells' natural orbitals, out of 1 for each spin, with U = 1 eV on Ce and 1.4 eV on Ti: Ce, majority 0.99, 0.04, 0.02 × 3, 0.01 × 2 and minority 0.03, 0.02 × 3, 0.01 × 3; Ti, 0.31, 0.27, 0.18, 0.17, 0.15 in both spins.", "The band gap is indirect, from a point near k = (0.99, 0.38, −0.5) to the zone-boundary point k = (1, 0, −0.5). Both edges of the gap belong to the majority spin. The least direct gap within one spin lies at the zone-boundary point k = (1, 0, −0.5). Here k is in the reciprocal axes of the conventional cell."]}, "run_times": {"relaxation_and_ground_state": ["r²SCAN+U single point, 7 runs (12 atoms): from 36 s (30 k-points, spin-polarised, light settings) to 2.5 min (48 k-points, spin-polarised) on 4 vCPUs (Intel Xeon), summing to 9.9 min.", "r²SCAN+U single point, 17 runs (spin-polarised): from 18 s (12 atoms, 120 k-points, light settings) to 2.1 min (24 atoms, 60 k-points, light settings) on 16 vCPUs, summing to 18 min.", "r²SCAN+U search for the lowest filling of the orbitals, 2 runs (12 atoms, 15 k-points, spin-polarised, light settings): 43 to 59 s each on 4 vCPUs (Intel Xeon).", "r²SCAN+U relaxation (12 atoms, 200 k-points, spin-polarised, 13 steps): 5.5 min on 16 vCPUs (AMD EPYC).", "r²SCAN+U single point with band energies, 2 runs (12 atoms, 200 k-points, spin-polarised): 91 s (bands at 31 k-points) and 2.2 min (bands at 171 k-points) on 16 vCPUs (Intel Xeon).", "Together these used 8.0 vCPU-hours."]}}